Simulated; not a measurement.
{"formula": "CdZn3Te4", "space_group": "P-43m", "property": "Seebeck coefficient against doping and temperature", "of": {"carriers": "holes"}, "method": {"name": "Boltzmann equation at a constant relaxation time, on HSE06's bands with spin–orbit coupling, as our own script fitted them to its levels and r²SCAN's", "program": "The DFT code and BoltzTraP2 26.3.1"}, "notes": ["BoltzTraP2 interpolated the bands from 75 k-points that symmetry leaves distinct, and misses further points near the edges by about 1 meV.", "Each mass is that of one parabolic band with as many holes and the same conductivity or Seebeck coefficient.", "While one sign of carrier conducts, the coefficient depends on how the relaxation time changes with energy, and not on its length. The second set of values has scattering in proportion to the density of states, which in doped crystals missed measurements by more, nearly always falling short, and sometimes had the wrong sign.", "The highest power factor is sought among the dopings of 10¹⁷ to 10²¹ per cm³ that give the coefficient the carriers' own sign, and leave the Fermi level within 0.5 eV of the gap.", "Doping only moves the Fermi level in the static crystal's bands, which is crude at 10²¹ per cm³. Phonon drag and polarons are left out, and whether the crystal can be so doped or so heated isn't calculated.", "The remaining notes are on the crystal's structure and ground state.", "The gap in r²SCAN+rVV10 is typically 20 to 30% too narrow, by our tests.", "With spin–orbit coupling a gap in r²SCAN+rVV10 is usually too narrow, so it needn't be nearer the real one than the gap without."], "caution": "Some of these results are doubtful; see the notes after them.", "values": {"net_doping_per_cm3": [1e+18, 1e+19, 1e+20, 1e+21], "seebeck_coefficient_microvolt_per_K": {"300 K": [462, 267, 103, 29], "600 K": [555, 358, 175, 58], "900 K": [613, 416, 226, 87]}, "seebeck_coefficient_with_scattering_by_density_of_states_microvolt_per_K": {"300 K": [409, 218, 67, 9], "600 K": [500, 304, 125, 20], "900 K": [553, 355, 168, 36]}, "conductivity_over_relaxation_time_1e18_per_ohm_m_s": {"300 K": [0.056, 0.56, 5.3, 43], "600 K": [0.053, 0.53, 5.1, 42], "900 K": [0.05, 0.5, 4.9, 41]}, "undoped_seebeck_coefficient_microvolt_per_K": {"900 K": -573}, "undoped_seebeck_coefficient_with_scattering_by_density_of_states_microvolt_per_K": {"900 K": -957}, "undoped_conductivity_over_relaxation_time_1e18_per_ohm_m_s": {"900 K": 8.1e-05}, "undoped_carriers_of_each_sign_per_cm3": {"900 K": 340000000000000.0}, "fermi_level_below_the_valence_band_top_eV": {"300 K": [-0.07, -0.01, 0.09, 0.39], "600 K": [-0.2, -0.08, 0.07, 0.38], "900 K": [-0.36, -0.18, 0.02, 0.36]}, "conductivity_mass_in_electron_masses": {"300 K": [0.5, 0.51, 0.53, 0.66], "600 K": [0.53, 0.53, 0.55, 0.67], "900 K": [0.56, 0.56, 0.58, 0.68]}, "seebeck_mass_in_electron_masses": {"300 K": [0.78, 0.78, 0.8, 0.96], "600 K": [0.81, 0.81, 0.83, 0.98], "900 K": [0.84, 0.85, 0.86, 1.0]}, "highest_power_factor_over_relaxation_time_1e10_W_per_m_K2_s": {"300 K": 5.8, "600 K": 16, "900 K": 31}, "doping_at_that_power_factor_per_cm3": {"300 K": 6e+19, "600 K": 2e+20, "900 K": 5e+20}, "seebeck_coefficient_at_that_power_factor_microvolt_per_K": {"300 K": 130, "600 K": 127, "900 K": 116}, "gap_of_these_bands_eV": 1.74}, "structure": {"cell": {"a": 6.192}, "sites": [["Cd", "1a", 0, 0, 0], ["Zn", "3c", 0, 0.5, 0.5], ["Te", "4e", 0.2598, 0.2598, 0.2598]], "relaxed_in": "r²SCAN+rVV10", "starting_structure": "an ordered model of a disordered alloy, made by putting other elements into a structure from the Materials Project or the Crystallography Open Database and relaxing it with the learned potential PET-OMat"}, "ground_state": {"method": "r²SCAN+rVV10", "program": "dft", "energy_above_hull_meV_per_atom": 11, "magnetic_order": "none"}, "notes_on_the_results": {"notes": ["The bands are r²SCAN's, corrected by a fit to HSE06's own levels at 34 k-points. Near the edges the fit misses a point that is left out of it by about 1 meV, on average.", "The bands have a gap of 1.74 eV, against a gap of 1.34 eV in r²SCAN with spin–orbit coupling.", "Within 0.3 eV of their top, the valence bands have maxima at Γ (one valley, shared by 2 bands).", "The undoped values hang on the gap, and the coefficient above all on the assumption that electrons and holes have the same relaxation time. At 900 K they hold only for a perfect crystal, since a real one's defects can outnumber so few carriers. At 900 K the coefficient can be tens of μV/K off, since the sums count no state over 18 kT from the Fermi level. At 300 and 600 K the gap is too wide for the sums to give them."], "on_the_method": {"known_error": "In our only tests with gaps over 1 eV in r²SCAN, on three oxides and TiCoSb, whose gaps reach 2.2 eV, it fell short of all 14 measured coefficients, typically by a third."}}, "run_times": {"this_property": ["r²SCAN single point, 2 runs (8 atoms): 6 s (54 k-points) and 10 s (256 k-points) on 4 vCPUs (AMD EPYC).", "r²SCAN single point with band energies, 2 runs (8 atoms, 54 k-points): 9 s (bands at 8 k-points) and 10 s (bands at 19 k-points) on 4 vCPUs (AMD EPYC).", "r²SCAN+SOC single point with band energies, 3 runs (8 atoms, 54 k-points): from 13 s (bands at 19 k-points) to 26 s (bands at 54 k-points) on 16 vCPUs (AMD EPYC), summing to 57 s.", "r²SCAN+SOC single point with band energies, 2 runs (8 atoms, 54 k-points): 19 s (bands at 4 k-points) and 21 s (bands at 8 k-points) on 4 vCPUs (AMD EPYC).", "Gaussian-process model of a hybrid's correction to the bands, 3 runs: 1 to 2 s each on 4 vCPUs (AMD EPYC), summing to 5 s.", "HSE06+SOC single point with band energies, 2 runs (8 atoms, 3×3×3 k-mesh, light settings): 4.0 min (bands at 12 k-points) and 4.1 min (bands at 18 k-points) on 16 vCPUs (AMD EPYC).", "BoltzTraP2, band interpolation and Boltzmann transport (8 atoms, 18 bands, 75 irreducible k-points): 10 s on 4 vCPUs (AMD EPYC).", "BoltzTraP2, band interpolation and search for valleys (8 atoms, 18 bands, 75 irreducible k-points): 6 s on 4 vCPUs (AMD EPYC).", "Together these used 2.5 vCPU-hours."]}}